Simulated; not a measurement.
{"formula": "RbLi2(BH4)3", "space_group": "P6_222", "property": "electronic permittivity and Born charges", "method": {"name": "HSE06 perturbation theory, with the ions held, on the structure from r²SCAN", "program": "dft", "known_error": "In our tests of HSE06 on 19 crystals without moments, the electronic permittivity was typically 2% from the measured one, and at worst 35% too low."}, "notes": ["The indices and the reflectance, at normal incidence, hold well below the gap and above the vibrations, and the polarisability is by Clausius and Mossotti's relation. A single permittivity is a mean over directions, and the single index and the reflectance follow from the mean electronic permittivity. The principal indices are listed lowest first, and the birefringence is their spread.", "Tensors have x along a and y in the plane of a and b, and a Born tensor is that of the atom at its site's listed position, with a row for each direction of the field. An element's sites are numbered in the structure's order.", "The remaining notes are on the crystal's structure and ground state.", "The gap in r²SCAN is typically 20 to 30% too narrow, by our tests."], "caution": "Some of these results are doubtful; see the notes after them.", "structure": {"cell": {"a": 7.314, "c": 11.61}, "sites": [["Rb", "3c", 0.5, 0, 0], ["Li", "6i", 0.1345, 0.269, 0], ["B", "3b", 0, 0, 0.5], ["B", "6f", 0.5, 0, 0.2946], ["H", "12k", 0.0395, 0.1524, 0.7739], ["H", "12k", 0.0769, 0.4226, 0.3091], ["H", "12k", 0.1403, 0.507, 0.9011]], "relaxed_in": "r²SCAN", "starting_structure": "a calculated one from the Materials Cloud three-dimensional crystals database, as copied in the data set Massive Atomic Diversity"}, "values": {"electronic_permittivity": 2.38, "refractive_index": 1.54, "principal_refractive_indices": [1.541, 1.545, 1.545], "birefringence": 0.004, "reflectance_below_the_gap": 0.046, "electronic_polarisability_Å3_per_formula_unit": 13.5, "electronic_permittivity_tensor": [[2.39, 0, 0], [0, 2.39, 0], [0, 0, 2.38]], "born_charges_e": [{"site": "Rb", "mean": 1.24, "tensor": [[1.24, 0, 0], [0, 1.22, 0], [0, 0, 1.26]]}, {"site": "Li", "mean": 1.04, "tensor": [[0.98, 0, 0.09], [0, 1.14, 0], [0.07, 0, 1.0]]}, {"site": "B1", "mean": 0.05, "tensor": [[0.02, 0, 0], [0, 0.07, 0], [0, 0, 0.07]]}, {"site": "B2", "mean": 0.22, "tensor": [[0.27, -0.01, 0], [-0.01, 0.19, 0], [0, 0, 0.21]]}, {"site": "H1", "mean": -0.31, "tensor": [[-0.16, 0.05, -0.03], [0.06, -0.39, 0.18], [-0.05, 0.22, -0.38]]}, {"site": "H2", "mean": -0.33, "tensor": [[-0.39, 0.13, 0.18], [0.17, -0.34, -0.13], [0.16, -0.1, -0.26]]}, {"site": "H3", "mean": -0.31, "tensor": [[-0.44, 0.04, 0.17], [0.05, -0.2, 0.01], [0.17, 0.02, -0.29]]}]}, "ground_state": {"method": "r²SCAN", "program": "dft", "energy_above_hull_meV_per_atom": 7, "magnetic_order": "none"}, "notes_on_the_results": {"notes": ["The structure's stability wasn't tested in HSE06. In r²SCAN a vibration at Γ is imaginary, at 276i cm⁻¹."]}, "run_times": {"this_property": ["HSE06 single point (54 atoms, 2×2×2 k-mesh): 11 s on 16 vCPUs (AMD EPYC).", "HSE06 DFPT permittivity and Born charges with their ground state (54 atoms, 2×2×2 k-mesh, further k-points of its own for the field's response): 35 s on 32 vCPUs (AMD EPYC).", "Together these used 22 vCPU-minutes."]}}